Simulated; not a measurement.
{"formula": "Ag4Ga2Al", "space_group": "P-1", "property": "Bader charges", "method": {"name": "r²SCAN, with Bader's analysis of the density", "program": "our DFT code", "known_error": "In our tests on over 100 crystals, our DFT code's and VASP's mean charges of an element differed by 0.01 e in the median, and by about 0.3 e at most, in perchlorates, where our DFT code's match a calculation with all the electrons."}, "notes": ["Sites are numbered by element in the order of the structure's list, and are given only where an element's atoms differ by 0.05 e or more.", "A Bader charge is not an oxidation state: in a salt it's usually smaller, and in an alloy it also counts how the atoms share the space.", "Our own script averages the atoms' charges, and gives any maximum of the density on a bond between two like atoms of a non-metal or metalloid to those atoms.", "Electrons between the atoms, as in an electride, count as an atom's unless the density has a maximum there."], "values": {"mean_charges_e": {"Ag": -0.26, "Ga": 0.05, "Al": 0.95}, "charges_of_unlike_sites_e": {"Ag1": -0.23, "Ag2": -0.29}, "mean_basin_volumes_Å3": {"Ag": 18.1, "Ga": 16.3, "Al": 12.3}}, "structure": {"cell": {"a": 4.855, "b": 5.073, "c": 5.063, "alpha": 103.51, "beta": 97.57, "gamma": 100.15}, "sites": [["Ag", "2i", 0.282, 0.1451, 0.5693], ["Ag", "2i", 0.4248, 0.7174, 0.8577], ["Ga", "2i", 0.1451, 0.5751, 0.2801], ["Al", "1a", 0, 0, 0]], "relaxed_in": "r²SCAN", "starting_structure": "a calculated one from the Alexandria database"}, "ground_state": {"method": "r²SCAN", "program": "our DFT code", "energy_above_hull_meV_per_atom": 70, "magnetic_order": "none"}, "run_times": {"this_property": ["Our DFT code, r²SCAN single point with Bader charges (7 atoms, 840 k-points): 21 s on 16 vCPUs (AMD EPYC)."]}}